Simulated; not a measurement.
{"formula": "CaZr2TeO8", "space_group": "Cmmm", "property": "point defect", "of": {"defect": "Ni on Zr's site"}, "method": {"name": "DD-RSH-CAM supercell at one k-point, with the atoms held where r²SCAN left them after a search in PBEsol, and corrected for its size", "program": "VASP 6.6.1, with our DFT code for the band gap and the permittivities, and pydefect 0.10.1 for the correction", "known_error": "Only four levels of V to Ni in semiconductors were checked, which were 0.5 eV from measured ones on average and up to 1.2."}, "notes": ["Charges from +2 to −4 were calculated, in a supercell of 48 atoms whose images lie 9.5 Å apart. There, at one mean-value k-point, away from Γ, VASP relaxed 40 defect structures with PBEsol, and then, with r²SCAN, the best at each charge that the defect held. A relaxation stops, often at its first step in the second functional, once it is predicted to gain under 4 meV more in the first or 8 meV in the second, and that gain is counted. One that runs out of steps may have up to 50 meV left. The size correction (after Kumagai and Oba) uses a static permittivity of 15.9 to 19.2 by axis.", "Where Ni has a partly filled d or f shell, its levels are less sure, since its structures and spins come from semilocal functionals, and a hybrid too can misplace such a shell.", "Only the nearest neighbours are listed, so longer bonds may be left out.", "The remaining notes are on the crystal's structure and ground state.", "The gap in r²SCAN is typically 20 to 30% too narrow, by our tests."], "caution": "Some of these results are doubtful; see the notes after them.", "values": {"host_band_gap_eV": 5.46, "stable_charges": null, "transition_levels": [{"charges": "+1/-1", "above_valence_band_eV": null, "below_conduction_band_eV": null}, {"charges": "-1/-2", "above_valence_band_eV": 2.32, "below_conduction_band_eV": 3.14}, {"charges": "-2/-4", "above_valence_band_eV": 4.35, "below_conduction_band_eV": 1.11}]}, "structure": {"cell": {"a": 6.759, "b": 6.889, "c": 6.605}, "sites": [["Ca", "2a", 0, 0, 0], ["Zr", "4l", 0, 0.5, 0.2442], ["Te", "2d", 0, 0, 0.5], ["O", "4i", 0, 0.3204, 0], ["O", "4j", 0, 0.285, 0.5], ["O", "8o", 0.195, 0, 0.2894]], "relaxed_in": "r²SCAN", "starting_structure": "a calculated one from the Alexandria database"}, "ground_state": {"method": "r²SCAN", "program": "our DFT code", "energy_above_hull_meV_per_atom": 63, "magnetic_order": "none"}, "notes_on_the_results": {"notes": ["VASP then ran DD-RSH-CAM on seven of the defect's structures and on the perfect cell, with the atoms held. Those are the states that were stable in r²SCAN or might become so, with any other spin that lay lowest in PBEsol but that neither of the two could hold, and the hybrid hasn't tested any other charge. The valence-band top is the perfect cell's highest level, moved by r²SCAN's step from its k-point to the true top, and the gap of 5.5 eV is DD-RSH-CAM's by our DFT code. These values leave out spin–orbit coupling, which hardly changes the ground state's gap. DD-RSH-CAM's share of exact exchange falls from 100% at short range to 24% at long range, which is the inverse of the crystal's electronic permittivity, and is half way between at 0.3 Å. Where a band edge is made of d levels whose shell isn't full, DD-RSH-CAM's gap can be far too wide: by 1 to 3 eV in the monoxides from MnO to NiO (Liu et al., 2020, J. Phys.: Condens. Matter 32, 015502). In our tests it is 0.7 eV too wide in TiO₂, whose shell is empty, and in LiCoO₂, whose cobalt has no moment, it is 6.5 eV where HSE06 gives 4.2.", "The study in r²SCAN has these doubts. The closed shell at a charge of 0 came out unstable beside a stable open one, from whose structure it wasn't started. So a lower form or spin of it may have been missed, and its energy and levels aren't settled. That charge may be the lowest in mid-gap, so the energy there isn't settled. The hybrid ran only on its structures, so a level beside a charge of 0 isn't settled here either.", "As the Fermi level rises through the gap, the defect's charge seems to go from +1 to −1, then −2, then −4. (+1/−1) isn't settled: at a charge of 0, a further hole may well be held like the one before it, but this method can't show by how much. Whatever that state's energy, the charges +1 and −1 cross 2.00 eV above the valence-band top and 3.46 eV below the conduction-band bottom, so the acceptor level is at least that deep. The charge of +1 may not be stable at all, since the state at a charge of 0 may lie lower. (−1/−2) lies 2.32 eV above the valence-band top and 3.14 eV below the conduction-band bottom. (−2/−4) lies 4.35 eV above the valence-band top and 1.11 eV below the conduction-band bottom. It takes more than one electron at once (negative U), and there the charge −3 lies 0.75 eV higher.", "Counting from the valence-band top, the study from r²SCAN's energies, in HSE06's gap of 3.9 eV, has (+2/+1) at 0.69 eV; (+1/−1) at 1.36 eV; (−1/−2) at 1.89 eV; (−2/−4) at 3.36 eV. That puts (+2/+1) 3.25 eV, (+1/−1) 2.58 eV, (−1/−2) 2.04 eV and (−2/−4) 0.58 eV below HSE06's conduction-band bottom. Not all of that study's levels are settled.", "At a charge of −2, with two unpaired electrons and 93% of the atoms' spin on one Ni, it has 6 O at 2.05 to 2.30 Å, where Zr had 6 O at 2.03 to 2.25 Å. At a charge of −1, with one unpaired electron and 62% of the atoms' spin on one Ni, it has 6 O at 1.91 to 2.37 Å, where Zr had 6 O at 2.03 to 2.25 Å. At a charge of −4, with two unpaired electrons and 92% of the atoms' spin on one Ni, it has 6 O at 2.05 to 2.25 Å, where Zr had 6 O at 2.03 to 2.25 Å. At a charge of +1, with one unpaired electron and 68% of the atoms' spin on one Ni, it has 6 O at 1.90 to 2.11 Å, where Zr had 6 O at 2.03 to 2.25 Å, and lies 0.5 Å off the site, and two O have formed a bond of 1.51 Å.", "At a charge of −1, DD-RSH-CAM leaves a force of 2.2 eV/Å, net of any in the perfect cell, on an atom, so that state might gain up to some tenths of an eV by relaxing.", "These further numbers aren't settled. By DD-RSH-CAM's own states, at +2, +1, 0, −1, −2, −3 and −4, (0/−1) lies 1.13 eV inside the valence band.", "In r²SCAN another spin lay about as low at a charge of +1. The hybrid may not have been run with that spin, so such a charge may be more stable than it seems here.", "In the study in r²SCAN, the last electron at a charge of −4 is bound hardly more deeply, if at all, than one that traps itself in the perfect crystal, which gains 0.45 eV with its self-interaction avoided. So it may belong or pass to the host, and that charge may not be stable."]}, "run_times": {"this_property": ["Our DFT code, r²SCAN DFPT permittivity and Born charges with their ground state (12 atoms, 72 k-points, further k-points of its own for the field's response): 7 s on 16 vCPUs (AMD EPYC).", "Our DFT code, RPA@r²SCAN dielectric matrix at one q-point with its ground state (12 atoms, 4 k-points, 642 empty bands, 150 eV screening cutoff): 7 s on 16 vCPUs (AMD EPYC).", "Our DFT code, DD-RSH-CAM single point (12 atoms, 64 k-points): 58 s on 16 vCPUs (Intel Xeon).", "Our DFT code, r²SCAN single point (12 atoms, 72 k-points): 8 s on 4 vCPUs (Intel Xeon).", "Our DFT code, HSE06 single point (12 atoms, 64 k-points): 36 s on 16 vCPUs (Intel Xeon).", "Our DFT code, r²SCAN single point with band energies (12 atoms, 108 k-points, bands at 4 k-points): 10 s on 4 vCPUs (Intel Xeon).", "Our DFT code, r²SCAN DFPT Γ-point phonons, permittivity and Born charges with their ground state (12 atoms, 72 k-points, further k-points of its own for the field's response): 27 s on 16 vCPUs (AMD EPYC).", "pydefect, finite-size charge corrections, 50 runs: 2 to 3 s each on 4 vCPUs, summing to 2.0 min.", "Its runs, timed or not, include those on the perfect crystal, and the semilocal search for the defect's structures."]}}